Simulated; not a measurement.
{"formula": "IrSe2", "space_group": "Pnma", "property": "electric field gradients and quadrupole couplings", "method": {"name": "r²SCAN", "program": "our DFT code", "known_error": "These runs use's own PAW data, which differ from the ground state's."}, "notes": ["The gradients are for atoms at rest. Vzz is the tensor's principal value of largest size. A coupling is the size of eQVzz/h, for the isotope's tabulated quadrupole moment Q (Stone, IAEA, INDC(NDS)-0833, 2021). A site's number counts its element's sites in the structure's order.", "Spin–orbit coupling is left out, which can move the gradients at and beside Ir. In our tests it moved some heavy elements' by next to nothing, and Bi's in Bi₂Se₃ by over half."], "caution": "The crystal's structure or ground state is in some doubt; see the notes after the results.", "structure": {"cell": {"a": 21.147, "b": 3.762, "c": 5.98}, "sites": [["Ir", "4c", 0.0764, 0.25, 0.0692], ["Ir", "4c", 0.3048, 0.25, 0.057], ["Se", "4c", 0.1223, 0.25, 0.4501], ["Se", "4c", 0.2617, 0.25, 0.6814], ["Se", "4c", 0.3614, 0.25, 0.4264], ["Se", "4c", 0.491, 0.25, 0.7236]], "relaxed_in": "r²SCAN", "starting_structure": "a measured one from the Crystallography Open Database"}, "values": {"sites": {"Ir1": {"Vzz_1e21_V_per_m2": 3.03, "asymmetry": 0.7, "Vzz_axis": "at 50° to its shortest bond (to Se)", "isotope": "191Ir", "quadrupole_coupling_size_MHz": 59.7, "highest_NQR_line_MHz": 32.2}, "Ir2": {"Vzz_1e21_V_per_m2": -11.5, "asymmetry": 0.54, "Vzz_axis": "along b", "isotope": "191Ir", "quadrupole_coupling_size_MHz": 226, "highest_NQR_line_MHz": 118}, "Se1": {"Vzz_1e21_V_per_m2": -27.9, "asymmetry": 0.14}, "Se2": {"Vzz_1e21_V_per_m2": 17.6, "asymmetry": 0.6}, "Se3": {"Vzz_1e21_V_per_m2": 28.1, "asymmetry": 0.57}, "Se4": {"Vzz_1e21_V_per_m2": -13.6, "asymmetry": 0.04}}}, "ground_state": {"method": "r²SCAN", "program": "our DFT code", "energy_above_hull_meV_per_atom": 0, "magnetic_order": "none"}, "notes_on_the_results": {"notes": ["By Löwdin's projections in our DFT code, Ir1's d orbitals hold 7.90 electrons, and dxy + dx²−y² − (dxz + dyz)/2 − dz² is −0.06, with z along the axis of Vzz; Ir2's d orbitals hold 7.94 electrons, and dxy + dx²−y² − (dxz + dyz)/2 − dz² is −0.02, with z along the axis of Vzz. These counts move charge from anions to cations, so they compare only between sites with like neighbours, and to about 0.03 electron. A positive imbalance makes Vzz more positive, but uneven p orbitals, which aren't counted, often outweigh it.", "The gradient at Ir1 and Ir2 is less sure than the known error says.", "The remaining notes are on the crystal's structure and ground state.", "Only estimates put some other structures of this formula higher, so one may still be lower. They rest partly on a stored DFT result in VASP's r²SCAN, shifted by a fit to the scale of our DFT code's r²SCAN, and partly on a structure that a learned potential relaxed, and DFT didn't.", "In r²SCAN, a gap as narrow as this crystal's is often half the real one, or less."]}, "run_times": {"this_property": ["Our DFT code, r²SCAN single point with electric field gradients (24 atoms, 80 k-points): 94 s on 4 vCPUs (Intel Xeon).", "Our DFT code, r²SCAN single point (24 atoms, 80 k-points): 33 s on 16 vCPUs (AMD EPYC).", "Together these used 15 vCPU-minutes."]}}